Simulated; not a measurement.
{"material": "amorphous Ge₂₇Te₄₆Se₂₇", "family": "selector and phase-change alloys", "design": {"base": "Te", "second": "Ge", "second_percent": 27, "third": "Se", "third_percent": 27, "fourth": null, "fourth_percent": 0}, "nominal_atomic_percent": {"Ge": 27.0, "Se": 27.0, "Te": 46.0}, "method": "One cell of this glass, which learned potentials quenched from the melt and DFT then relaxed. One cell's values scatter about the glass's. The melts were cooled under a load, which was chosen to bring six trial glasses near their measured densities. So fast a quench leaves more disorder than a real glass has, and the composition may really crystallise or unmix. VASP then calculated the cells in r²SCAN+rVV10 at one k-point, without spin. A cell counts as relaxed if no force is over 0.15 eV/Å. A learned potential proposes how the ions follow a strain or a field, and directions in which it slides are pinned. That can leave one cell's modulus a fifth too high. The moduli are Voigt's averages, an upper bound. Neighbours are counted within 0.4 Å of the sum of their covalent radii but not across four-membered rings, and their means are over the atoms. The mean bond length averages each kind of bond's median. The formation energy is from the elements' crystals and molecules, whose runs had their own cutoff and k-meshes, with no correction. The electrons' responses are plain r²SCAN's. The spectrum is of independent electrons on a finer mesh, with the empty bands raised by HSE06's shift. Tauc's line is fitted where α is 100,000 to 400,000 per cm. The index is at 1550 nm, from that spectrum alone. The index leaves out the defects' absorption, below the Tauc gap or under 0.25 eV in r²SCAN. A nearly gapless cell's index can be a fifth from the others'.", "check_against_measurements": {"summary": "Against measurements on chalcogenide films and glasses, this method's mean error, and its root-mean-square error in a change, were: density 3% low and 4% (32 cases, and 1 with no value); Young's modulus 14% low and 20% (32 cases); index 7% high and 11% (18 cases); dielectric constant κ 4% high and 24% (8 cases, and 2 with no value); Tauc gap 22% low and 29% (27 cases). Over amorphous materials of all sorts, they were 1% high and 2% for 50 bond lengths, and 1% high and 13% for 53 coordination numbers. Between like materials the Tauc gap did no better than predicting no change. There were too few cases to judge dielectric constant κ. No formation energy or thermal conductivity was compared.", "properties": {"density": {"bar": "met", "least_change_taken_as_resolved": "10%"}, "Young's modulus": {"bar": "missed, with an error in a change of 20%, against a bar of 13% and 44% for predicting no change", "least_change_taken_as_resolved": "22%"}, "refractive index": {"bar": "missed, with an error in a change of 11%, against a bar of 3.5% and 22% for predicting no change", "least_change_taken_as_resolved": "13%"}, "mean bond length": {"bar": "missed, with an error in a change of 2.7% among films, against a bar of 2% and 22% for predicting no change", "least_change_taken_as_resolved": "4%"}, "mean coordination number": {"bar": "missed, with an error in a change of 13% (15% among films), against a bar of 10% and 69% for predicting no change", "least_change_taken_as_resolved": "17%"}}, "failed": {"Tauc gap, between like materials": "an error in a change of 29%, against a bar of 9% and 24% for predicting no change"}}, "atoms_in_the_cell": {"Ge": 27, "Se": 27, "Te": 46}, "density_g_per_cm3": 4.899, "youngs_modulus_gpa": 16.457, "mean_coordination": 2.6, "mean_bond_length_angstrom": 2.56, "formation_energy_ev_per_atom": -0.036, "bulk_modulus_gpa": 14.394, "shear_modulus_gpa": 6.284, "failures": [], "structure_from_the_learned_potential": {"cubic_cell_side_angstrom": 14.961, "positions_angstrom": {"Ge": [[3.541, 7.072, 7.531], [8.432, 0.879, 1.846], [14.399, 10.178, 14.142], [10.414, 9.431, 5.02], [12.146, 5.127, 11.947], [8.088, 3.797, 11.97], [0.443, 5.13, 2.25], [14.823, 7.676, 11.464], [11.936, 13.217, 8.352], [11.413, 1.802, 7.77], [12.913, 12.751, 11.975], [8.649, 7.96, 2.715], [5.527, 0.813, 10.191], [0.887, 1.883, 3.794], [5.987, 0.955, 4.39], [10.594, 14.027, 14.606], [0.381, 2.283, 14.911], [6.388, 8.28, 7.222], [2.74, 10.231, 11.84], [10.561, 11.842, 11.472], [7.845, 2.175, 8.238], [11.223, 3.055, 14.825], [2.979, 1.65, 12.26], [11.558, 8.607, 12.587], [1.538, 4.286, 5.903], [8.129, 13.419, 2.428], [1.017, 8.696, 2.244]], "Se": [[12.033, 10.17, 14.321], [12.974, 8.876, 10.665], [0.387, 8.039, 13.736], [11.6, 14.737, 6.534], [5.154, 7.615, 9.174], [5.296, 2.688, 5.898], [9.193, 12.73, 13.221], [3.17, 0.9, 10.01], [14.457, 5.352, 11.172], [8.631, 8.635, 0.448], [12.786, 14.305, 13.778], [11.659, 6.551, 13.778], [9.821, 1.826, 9.498], [9.432, 1.253, 14.499], [14.195, 7.186, 2.102], [1.965, 8.159, 10.425], [0.598, 4.641, 14.896], [10.868, 7.608, 3.551], [3.559, 11.72, 10.059], [4.019, 14.571, 4.396], [12.043, 2.841, 12.539], [0.087, 11.684, 12.412], [6.301, 14.605, 12.041], [4.848, 7.424, 5.576], [1.046, 1.995, 6.185], [9.854, 12.918, 9.447], [0.084, 10.772, 1.404]], "Te": [[1.35, 13.772, 1.507], [6.114, 3.585, 13.876], [2.575, 1.288, 1.05], [14.388, 5.744, 5.599], [9.309, 4.563, 1.461], [6.095, 2.095, 2.076], [4.541, 11.778, 0.835], [8.137, 14.542, 4.946], [1.096, 9.245, 4.834], [2.866, 11.311, 4.499], [10.498, 8.832, 7.543], [13.119, 1.668, 1.264], [6.537, 10.881, 7.119], [1.317, 12.927, 6.214], [4.351, 0.044, 13.811], [13.607, 3.759, 3.579], [4.816, 9.506, 2.448], [10.964, 3.875, 6.213], [3.159, 7.922, 0.969], [6.096, 11.002, 13.674], [1.422, 8.603, 7.775], [7.674, 6.492, 11.863], [13.056, 11.096, 7.274], [7.259, 6.455, 14.659], [2.71, 4.833, 3.58], [10.104, 2.476, 3.143], [7.152, 5.841, 3.008], [7.668, 3.625, 6.077], [8.598, 6.898, 7.08], [3.736, 4.147, 12.596], [0.407, 1.556, 12.425], [13.513, 2.559, 9.09], [14.638, 14.332, 3.616], [4.867, 8.81, 12.642], [9.412, 9.443, 11.425], [12.539, 5.11, 8.271], [6.067, 11.464, 9.762], [8.038, 10.078, 4.145], [6.247, 3.391, 9.958], [10.43, 5.684, 10.081], [6.735, 14.751, 8.119], [3.702, 14.134, 6.949], [10.816, 13.252, 2.11], [13.781, 14.168, 9.908], [12.133, 11.387, 4.699], [2.91, 4.634, 8.04]]}}, "structure_relaxed_by_dft": {"cubic_cell_side_angstrom": 15.002, "positions_angstrom": {"Ge": [[3.522, 7.075, 7.494], [8.369, 0.904, 1.754], [0.058, 9.95, 14.223], [10.428, 9.588, 5.038], [12.175, 5.239, 12.01], [7.901, 3.805, 12.136], [0.482, 4.896, 2.174], [0.042, 7.489, 11.613], [11.798, 13.437, 8.358], [11.386, 1.858, 7.85], [13.123, 12.507, 12.069], [8.754, 8.097, 2.637], [5.517, 0.839, 10.201], [1.269, 1.453, 3.91], [5.701, 1.01, 4.162], [10.604, 14.068, 14.66], [0.174, 2.191, 14.817], [6.35, 8.334, 7.198], [2.939, 9.941, 11.62], [10.647, 12.116, 11.59], [7.838, 2.249, 8.296], [11.195, 3.034, 14.927], [2.878, 1.594, 12.187], [11.886, 8.775, 12.552], [1.511, 4.19, 5.821], [7.924, 13.44, 2.094], [1.274, 8.603, 2.537]], "Se": [[12.672, 10.445, 14.107], [13.395, 8.878, 10.694], [0.522, 7.666, 13.929], [11.272, 14.876, 6.531], [5.145, 7.615, 9.149], [5.272, 2.69, 5.825], [9.167, 12.704, 13.394], [3.162, 0.805, 9.947], [14.5, 5.219, 11.244], [8.898, 8.717, 0.349], [12.796, 14.203, 13.8], [11.8, 6.742, 13.811], [9.797, 2.079, 9.589], [9.418, 1.26, 14.472], [14.556, 7.12, 2.027], [2.12, 7.836, 10.54], [0.489, 4.536, 14.825], [10.94, 7.766, 3.576], [3.493, 11.599, 9.992], [3.531, 14.867, 4.109], [11.915, 2.97, 12.601], [1.291, 11.325, 12.713], [6.349, 14.78, 12.084], [4.793, 7.518, 5.54], [0.915, 1.955, 6.277], [9.774, 13.038, 9.532], [0.391, 10.59, 1.518]], "Te": [[1.216, 13.723, 1.318], [5.749, 3.932, 13.867], [2.338, 1.248, 0.955], [14.521, 5.81, 5.393], [9.423, 4.563, 1.461], [6.064, 2.221, 1.914], [4.251, 12.002, 0.669], [7.589, 14.294, 4.672], [0.735, 9.257, 5.109], [2.503, 11.411, 5.245], [10.401, 8.983, 7.569], [13.066, 1.617, 1.285], [6.489, 10.943, 7.157], [1.186, 13.084, 7.063], [4.347, 0.177, 13.827], [13.562, 3.803, 3.525], [4.791, 10.196, 2.703], [11.113, 3.966, 6.332], [3.626, 7.883, 1.809], [6.024, 11.082, 13.751], [1.287, 8.419, 7.832], [7.94, 6.511, 11.767], [13.018, 11.329, 7.333], [7.38, 6.671, 14.596], [2.762, 4.411, 3.461], [10.09, 2.427, 3.126], [7.191, 6.049, 2.881], [7.666, 3.565, 6.039], [8.584, 6.993, 7.026], [3.474, 4.171, 12.337], [0.316, 1.284, 12.387], [13.515, 2.328, 9.239], [14.791, 14.175, 3.647], [4.783, 8.782, 13.001], [9.745, 9.63, 11.43], [12.73, 5.174, 8.281], [6.041, 11.452, 9.811], [8.065, 10.185, 4.087], [6.177, 3.441, 9.979], [10.575, 5.897, 10.089], [6.793, 14.861, 8.175], [3.627, 14.269, 6.711], [10.639, 13.385, 2.16], [13.711, 14.394, 9.819], [12.132, 11.557, 4.744], [2.954, 4.598, 7.921]]}}, "run_times": ["melt and quench on a learned NEP in LAMMPS, and an anneal on PET-MAD-S 1.6, 6 runs (100 atoms): 746 to 1,008 s each on 4 vCPUs (AMD EPYC).", "r²SCAN+rVV10 relaxation in VASP, 6 runs (100 atoms): 616 to 2,088 s each on 16 vCPUs (AMD EPYC, Intel Xeon).", "r²SCAN response to a field in VASP, 4 runs (100 atoms): 1,910 to 5,613 s each on 16 vCPUs (AMD EPYC, Intel Xeon).", "r²SCAN+rVV10 force constants in VASP, 3 runs (100 atoms): 879 to 3,626 s each on 16 vCPUs (AMD EPYC).", "r²SCAN+rVV10 elastic constants in VASP, 6 runs (100 atoms): 946 to 1,399 s each on 16 vCPUs (AMD EPYC, Intel Xeon).", "HSE06 levels in VASP, 4 runs (100 atoms): 211 to 315 s each on 16 vCPUs (AMD EPYC, Intel Xeon).", "r²SCAN optical spectrum in VASP, 4 runs (100 atoms): 539 to 957 s each on 16 vCPUs (AMD EPYC, Intel Xeon)."]}